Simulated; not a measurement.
{"formula": "TiCu5Zn2", "space_group": "I4/mmm", "property": "Bader charges", "method": {"name": "r²SCAN, with Bader's analysis of the density", "program": "our DFT code", "known_error": "In our tests on over 100 crystals, our DFT code's and VASP's mean charges of an element differed by 0.01 e in the median, and by about 0.3 e at most, in perchlorates, where our DFT code's match a calculation with all the electrons."}, "notes": ["Sites are numbered by element in the order of the structure's list, and are given only where an element's atoms differ by 0.05 e or more.", "A Bader charge is not an oxidation state: in a salt it's usually smaller, and in an alloy it also counts how the atoms share the space.", "Our own script averages the atoms' charges, and gives any maximum of the density on a bond between two like atoms of a non-metal or metalloid to those atoms.", "Electrons between the atoms, as in an electride, count as an atom's unless the density has a maximum there."], "values": {"mean_charges_e": {"Ti": 1.39, "Cu": -0.33, "Zn": 0.13}, "charges_of_unlike_sites_e": {"Cu1": -0.18, "Cu2": -0.37}, "mean_basin_volumes_Å3": {"Ti": 9.9, "Cu": 13.2, "Zn": 12.3}}, "structure": {"cell": {"a": 4.184, "c": 11.481}, "sites": [["Ti", "2a", 0, 0, 0], ["Cu", "2b", 0, 0, 0.5], ["Cu", "8g", 0, 0.5, 0.1272], ["Zn", "4e", 0, 0, 0.2539]], "relaxed_in": "r²SCAN", "starting_structure": "a calculated one from the Alexandria database"}, "ground_state": {"method": "r²SCAN", "program": "our DFT code", "energy_above_hull_meV_per_atom": 58, "magnetic_order": "none"}, "run_times": {"this_property": ["Our DFT code, r²SCAN single point with Bader charges (8 atoms, 864 k-points): 28 s on 4 vCPUs (AMD EPYC)."]}}